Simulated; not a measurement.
{"formula": "RaCoF6", "space_group": "C2/m", "property": "relaxed structure and formation energy", "method": {"name": "r²SCAN+U (U = 2.3 eV on Co)", "program": "dft", "known_error": "On oxides and halides with a U in our tests, it missed measured formation enthalpies by 0.03 eV per atom and volumes by 1% on average."}, "notes": ["DFT took every step of the relaxation. No distortion of lower symmetry was looked for, except any that an order of spins or orbitals brings, so the crystal may be unstable against one.", "The values with spin–orbit coupling rest on a further run, with no atom moved and the spins started along c. All the others leave it out.", "The hull is built from a list of measured and predicted phases of these elements, in the same method. Most of those were relaxed by a learned potential and then loosely by DFT, which in a few left the potential's cell as it was.", "The energies of the metals with a U, and of O₂, F₂ and Cl₂, each have a shift that is fitted to measured formation enthalpies.", "In our tests on fluorides of Cr and Co, the method favoured the metal's higher valence by about 0.2 eV per metal atom, which bears on the energy above the hull.", "A label such as F1 counts that element's sites, in the structure's order.", "The formation energy is relative to bcc Ra, Co's fitted energy and F₂'s fitted energy.", "Nearly all the compounds of Ra from which the hull is built are copies of like elements' compounds, so a missing competing phase is likelier than usual.", "Radium has no stable isotope, so this crystal is radioactive.", "Its gap is called direct or indirect in the zone of the magnetic cell, which is twice as large as the crystal's primitive cell and folds its bands.", "In our tests on five chlorides and bromides, the gap in r²SCAN with a U was up to 1.5 eV too narrow. We have tested no fluoride, whose gap may be several eV too narrow.", "r²SCAN+U can choose the wrong magnetic order, or give one to a crystal that really has none.", "With a U, an order of the d orbitals can distort a crystal far more than it really does."], "caution": "Some of these results are doubtful; see the notes after them.", "values": {"formation_energy_eV_per_atom": -2.774, "energy_above_hull_meV_per_atom": 0, "band_gap_eV": 2.21, "gap_is_direct": true, "least_direct_gap_eV": 2.21, "density_g_per_cm3": 5.77, "volume_Å3_per_atom": 14.35, "magnetic_order": "antiferromagnetic", "kind_of_order_is_decided_in_this_method": true, "net_moment_μB_per_formula_unit": 0.0, "formation_energy_with_spin_orbit_eV_per_atom": -2.772, "band_gap_with_spin_orbit_eV": 2.2, "dimensions_of_bonding": 3, "is_polar": false, "nearest_neighbours_Å": {"Co–F": 1.78, "Ra–F": 2.85}, "neighbours": {"Ra": "12 F at 2.85 to 2.92 Å", "Co": "6 F (4 at 1.78 and 2 at 1.79 Å) [CoF₆ octahedron]", "F1": "1 Co at 1.79 Å and 2 Ra at 2.85 and 2.89 Å", "F2": "1 Co at 1.78 Å and 2 Ra at 2.87 and 2.92 Å"}, "shortest_distances_of_other_pairs_Å": {"Ra–Co": 3.59}, "lowest_mixture_of_other_formulas": [{"formula": "RaCoF5", "space_group": "P2_12_12_1", "share_of_atoms": 0.875, "formation_energy_eV_per_atom": -3.067, "structure_is_by_analogy": true}, {"formula": "F2", "share_of_atoms": 0.125}], "energy_above_that_mixture_meV_per_atom": -90}, "structure": {"cell": {"a": 6.458, "b": 7.472, "c": 4.878, "beta": 102.74}, "sites": [["Ra", "2a", 0, 0, 0], ["Co", "2d", 0, 0.5, 0.5], ["F", "4i", 0.2403, 0, 0.5755], ["F", "8j", 0.0922, 0.3328, 0.7593]], "relaxed_in": "r²SCAN+U (U = 2.3 eV on Co)", "before_relaxation": {"source": "a guess, made by putting other elements into another crystal's structure, with its cell estimated from like compounds, by learned potentials and a fit to DFT's volumes", "space_group": "R-3m", "cell": {"a": 7.418, "c": 7.072}, "sites": [["Ra", "3a", 0, 0, 0], ["Co", "3b", 0, 0, 0.5], ["F", "18h", 0.1138, 0.8862, 0.6526]]}}, "notes_on_the_results": {"notes": ["The lowest orders that were compared lie within 1 meV per magnetic atom of each other, so in this method the crystal would order only below about 10 K, if at all, unless other pairs of spins couple more strongly.", "The crystal's structure is within 0.1 Å of space group R-3m.", "The crystal's relaxation began in space group R-3m with 8 atoms in the primitive cell, and didn't keep that symmetry.", "Through its 12 F, Ra shares faces with 2 Co, edges with 6 Ra, and corners with 6 Co. Through its 6 F, Co shares faces with 2 Ra, and corners with 6 Ra.", "Another structure of this formula, one built by analogy with a form of BaIrF₆, in space group R-3, lies 2 meV per atom below the crystal, which counts as a tie, and its volume is about 2% smaller.", "Occupations of the d shells' natural orbitals, out of 1 for each spin, with U = 2.3 eV on Co: Co, majority 1.00 × 2, 0.99, 0.45 × 2 and minority 1.00 × 2, 0.38, 0.36, 0.19.", "The electrons with a U may settle in several states, and this is the lowest that a search found in this cell. The orbitals with a U have less symmetry than the starting structure, and the atoms were free to follow."]}, "run_times": {"relaxation_and_ground_state": ["r²SCAN+U single point, 24 runs: from 12 s (8 atoms, 48 k-points, light settings) to 74 s (16 atoms, 32 k-points, spin-polarised, light settings) on 4 vCPUs (Intel Xeon), summing to 14 min.", "r²SCAN+U single point, 3 runs (16 atoms, spin-polarised, light settings): from 7 s (80 k-points) to 17 s (75 k-points) on 16 vCPUs, summing to 32 s.", "r²SCAN+U relaxation, 2 runs (8 atoms, 100 k-points, spin-polarised): 61 s (9 steps) and 2.7 min (7 steps) on 4 vCPUs (Intel Xeon).", "r²SCAN+U relaxation, 5 runs (spin-polarised): from 15 s (8 atoms, 80 k-points, 4 steps) to 2.2 min (8 atoms, 84 k-points, 23 steps) on 16 vCPUs, summing to 5.3 min.", "r²SCAN+U search for the lowest filling of the orbitals, 3 runs (spin-polarised, light settings): from 18 s (16 atoms, 12 k-points) to 3.6 min (8 atoms, 3×3×3 k-mesh) on 4 vCPUs (Intel Xeon), summing to 5.9 min.", "r²SCAN+U single point with band energies, 2 runs (16 atoms, 192 k-points, spin-polarised): 19 s (bands at 5 k-points) and 26 s (bands at 96 k-points) on 16 vCPUs (AMD EPYC).", "r²SCAN+U single point with band energies (16 atoms, 24 k-points, bands at 10 k-points, spin-polarised): 19 s on 4 vCPUs (AMD EPYC).", "r²SCAN+U+SOC single point with band energies (16 atoms, 24 k-points, bands at 10 k-points): 2.0 min on 16 vCPUs (Intel Xeon).", "Together these used 3.9 vCPU-hours."]}}